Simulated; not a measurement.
{"formula": "Y4SnAsSe2", "space_group": "P2/m", "property": "plasma frequency and Fermi velocity", "method": {"name": "r²SCAN+rVV10", "program": "The DFT code and BoltzTraP2 26.3.1", "known_error": "In our tests on 28 metals, its plasma frequencies missed the measured ones by 13% in the median and were mostly too high, most of all in the magnets Fe and FeSn, at 1.7 and 2.6 times the measured."}, "notes": ["BoltzTraP2 interpolated the bands from 2132 irreducible k-points. The sums over the Fermi surface are at 300 K, without spin–orbit coupling. The plasma frequency is Drude's, unscreened. All electrons are taken to have one mean free path λ, which isn't calculated. Correlations that make electrons heavier are left out."], "structure": {"cell": {"a": 7.206, "b": 4.16, "c": 7.237, "beta": 109.47}, "sites": [["Y", "2m", 0.2422, 0, 0.7415], ["Y", "2n", 0.2489, 0.5, 0.2563], ["Sn", "1a", 0, 0, 0], ["As", "1f", 0, 0.5, 0.5], ["Se", "1e", 0.5, 0.5, 0], ["Se", "1g", 0.5, 0, 0.5]], "relaxed_in": "r²SCAN+rVV10", "starting_structure": "a calculated one from the Alexandria database"}, "values": {"plasma_frequency_eV": 3.64, "rms_fermi_velocity_1e5_m_per_s": 7.27, "resistivity_times_mean_free_path_1e-16_ohm_m2": 27.1, "lowest_plasma_frequency_eV": 3.61, "highest_plasma_frequency_eV": 3.7, "resistivity_times_mean_free_path_along_best_axis_1e-16_ohm_m2": 26.6, "resistivity_times_mean_free_path_along_worst_axis_1e-16_ohm_m2": 27.6}, "ground_state": {"method": "r²SCAN+rVV10", "program": "dft", "energy_above_hull_meV_per_atom": 24, "magnetic_order": "none"}, "notes_on_the_results": {"notes": ["The plasma frequency is 3.70 eV along [10−1], 3.62 along b and 3.61 along [101], with a root mean square of 3.64. On their own k-mesh, these sums have 0.25 states per eV and atom at the Fermi level.", "The resistivity times λ is 26.6 × 10⁻¹⁶ Ω m² along b, 27.0 at 17° from the normal to the ab plane and 27.6 at 17° from a, with a harmonic mean of 27.1."]}, "run_times": {"this_property": ["r²SCAN+rVV10 single point with band energies, 7 runs (8 atoms, 240 k-points): from 10 s (bands at 110 k-points) to 45 s (bands at 2,132 k-points) on 16 vCPUs (AMD EPYC), summing to 2.1 min.", "BoltzTraP2, band interpolation and Boltzmann transport, 4 runs (8 atoms, 3 bands): from 4 s (110 irreducible k-points) to 19 s (2,132 irreducible k-points) on 4 vCPUs, summing to 32 s.", "Together these used 36 vCPU-minutes."]}}